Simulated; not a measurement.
{"formula": "K2S2", "space_group": "P-62m", "property": "spin–orbit splittings at the band edges", "method": {"name": "r²SCAN with spin–orbit coupling", "program": "dft", "known_error": "In our tests on 11 semiconductors with no atom heavier than tellurium, r²SCAN's split-off energies were typically 5% under the measured ones (in Carrier and Wei, arXiv:cond-mat/0403409), while its gaps are usually too narrow, and its spin splittings have had only one test against measurement (Sakano et al., arXiv:1205.3005)."}, "notes": ["The bands, and so the gap, were made self-consistent with spin–orbit coupling, with no atom moved.", "The remaining notes are on the crystal's structure and ground state.", "The gap in r²SCAN+rVV10 is typically 20 to 30% too narrow, by our tests."], "caution": "The crystal's structure or ground state is in some doubt; see the notes after the results.", "structure": {"cell": {"a": 8.45, "c": 5.779}, "sites": [["K", "3f", 0.3074, 0, 0], ["K", "3g", 0.6422, 0, 0.5], ["S", "2e", 0, 0, 0.3164], ["S", "4h", "1/3", "2/3", 0.185]], "relaxed_in": "r²SCAN+rVV10", "starting_structure": "a calculated one from the Materials Project"}, "values": {"r²SCAN_gap_without_the_coupling_eV": 1.78, "r²SCAN_gap_with_the_coupling_eV": 1.76, "valence_top_at": "Γ", "conduction_bottom_at": "A", "valence_spin_splitting_meV": 0, "valence_spin_splitting_coefficient_α_eV_Å": "under 0.05", "conduction_spin_splitting_meV": 0, "conduction_spin_splitting_coefficient_α_eV_Å": "under 0.05"}, "ground_state": {"method": "r²SCAN+rVV10", "program": "dft", "energy_above_hull_meV_per_atom": 0, "magnetic_order": "none"}, "notes_on_the_results": {"notes": ["Without the coupling, neither edge is a threefold level that lies clear of the other bands, so no split-off energy is given.", "Spins at the valence edge: the band's two branches lie within 1 meV of each other. Near Γ they have no splitting that is linear in k, or one with a coefficient under 0.05 eV Å.", "Spins at the conduction edge: the band's two branches lie within 1 meV of each other. Near A they have no splitting that is linear in k, or one with a coefficient under 0.05 eV Å.", "The remaining notes are on the crystal's structure and ground state.", "Only estimates put some other structures of this formula higher, so one may still be lower. They rest partly on a stored DFT result in the DFT code's r²SCAN, shifted by a fit to the scale of the DFT code's r²SCAN+rVV10, and partly on structures that a learned potential relaxed, and DFT didn't."]}, "run_times": {"this_property": ["r²SCAN single point, 2 runs (12 atoms): 9 s (36 k-points) and 11 s (175 k-points) on 4 vCPUs (AMD EPYC).", "r²SCAN single point with band energies, 3 runs (12 atoms, 36 k-points): from 8 s (bands at 6 k-points) to 21 s (bands at 45 k-points) on 4 vCPUs (AMD EPYC), summing to 39 s.", "r²SCAN+SOC single point with band energies (12 atoms, 36 k-points, with a search for the band edges over many further k-points): 28 s on 16 vCPUs (AMD EPYC).", "Together these used 11 vCPU-minutes."]}}